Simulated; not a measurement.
{"formula": "YCoGa3", "space_group": "Pnma", "property": "electric field gradients and quadrupole couplings", "method": {"name": "r²SCAN", "program": "dft", "known_error": "In our tests on 74 crystals, none a known magnet or with a U, 83 quadrupole couplings lay typically 10% from the measured ones, but small ones can be far off, and in four salts with nearly degenerate d orbitals Fe's Mössbauer splittings were mostly 1.6 to 3 times too large."}, "notes": ["The gradients are for atoms at rest. Vzz is the tensor's principal value of largest size. A coupling is the size of eQVzz/h, for the isotope's tabulated quadrupole moment Q (Stone, IAEA, INDC(NDS)-0833, 2021). A site's number counts its element's sites in the structure's order.", "The gradients are those of the magnetic state, whose order, uneven filling of the orbitals or slight distortion can give a site a gradient or an asymmetry that the structure's symmetry forbids. Where it makes a site's atoms differ, the largest is given. An NQR line leaves out the hyperfine field of that order, which would split it.", "The remaining notes are on the crystal's structure and ground state.", "r²SCAN puts the magnetic metals Cr, Fe and Co too low in energy beside many of their compounds, so one that has been made can seem unstable, most of all where that element is among its competing phases."], "caution": "Some of these results are doubtful; see the notes after them.", "values": {"sites": {"Y": {"Vzz_1e21_V_per_m2": 5.05, "asymmetry": 0.58}, "Co": {"Vzz_1e21_V_per_m2": 1.94, "asymmetry": 0.48, "isotope": "59Co", "quadrupole_coupling_size_MHz": 19.8, "highest_NQR_line_MHz": 4.13}, "Ga1": {"Vzz_1e21_V_per_m2": 6.21, "asymmetry": 0.7, "Vzz_axis": "at 52° to its shortest bond (to Co)", "isotope": "69Ga", "quadrupole_coupling_size_MHz": 25.7, "highest_NQR_line_MHz": 13.9}, "Ga2": {"Vzz_1e21_V_per_m2": 9.47, "asymmetry": 0.08, "Vzz_axis": "at 89° to its shortest bond (to Co)", "isotope": "69Ga", "quadrupole_coupling_size_MHz": 39.2, "highest_NQR_line_MHz": 19.6}, "Ga3": {"Vzz_1e21_V_per_m2": -14.1, "asymmetry": 0.5, "Vzz_axis": "towards a neighbouring Co", "isotope": "69Ga", "quadrupole_coupling_size_MHz": 58.3, "highest_NQR_line_MHz": 30.4}}}, "structure": {"cell": {"a": 8.134, "b": 4.051, "c": 10.381}, "sites": [["Y", "4c", 0.1977, 0.25, 0.016], ["Co", "4c", 0.1064, 0.25, 0.3523], ["Ga", "4c", 0.0538, 0.25, 0.5838], ["Ga", "4c", 0.3562, 0.25, 0.7204], ["Ga", "4c", 0.3854, 0.25, 0.2917]], "relaxed_in": "r²SCAN", "starting_structure": "a calculated one from the Alexandria database"}, "ground_state": {"method": "r²SCAN", "program": "dft", "energy_above_hull_meV_per_atom": 35, "magnetic_order": "antiferromagnetic"}, "notes_on_the_results": {"notes": ["By Löwdin's projections, Ga1's p orbital along the axis of Vzz holds 0.69 electrons, and the two across it 0.81 each on average; Ga2's p orbital along the axis of Vzz holds 0.64 electrons, and the two across it 0.81 each on average; Ga3's p orbital along the axis of Vzz holds 0.89 electrons, and the two across it 0.67 each on average. These counts move charge from anions to cations, so they compare only between sites with like neighbours, and to about 0.03 electron. In our tests such counts followed large changes of a gradient, but not always those of about 10%.", "At Y and Co, a coarser mesh of k-points may change the gradient by up to a quarter, or by 0.04 × 10²¹ V/m² where it is small.", "The remaining notes are on the crystal's structure and ground state.", "Only some starts reach its moments, and DFT often gives such a metal moments that the real one lacks, so this one's may not be real."]}, "run_times": {"this_property": ["r²SCAN single point with electric field gradients, 2 runs (40 atoms, spin-polarised): 3.8 min (72 k-points) and 4.3 min (150 k-points) on 16 vCPUs.", "r²SCAN single point (40 atoms, 144 k-points, spin-polarised): 3.2 min on 16 vCPUs (AMD EPYC).", "Together these used 3.0 vCPU-hours."]}}